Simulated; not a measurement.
{"formula": "RbCo5S8", "space_group": "C2/m", "property": "relaxed structure and formation energy", "method": {"name": "r²SCAN", "program": "dft", "known_error": "On compounds other than oxides and halides in our tests, it missed measured formation enthalpies by 0.06 eV per atom and volumes by 1.6% on average. Its competing phases and elements may have used any of our builds. Put on one zero, their energies agreed within 0.13 meV per atom in nine of ten, but about one magnetic run in fifty ended in another state."}, "notes": ["A learned potential took the relaxation's first steps, and DFT finished it. No distortion of lower symmetry was looked for, except any that an order of spins or orbitals brings, so the crystal may be unstable against one.", "The hull is built from a list of measured and predicted phases of these elements, in the same method. Most of those were relaxed by a learned potential and then loosely by DFT, which in a few left the potential's cell as it was.", "In our tests the cohesive energies of 22 transition metals missed by 0.4 eV per atom on average, and a compound carries its elements' errors in proportion.", "A label such as Co1 counts that element's sites, in the structure's order.", "The formation energy is relative to bcc Rb, ferromagnetic fcc Co (lower in r²SCAN than its usual form) and orthorhombic S₈.", "Our list of phases has no other structure of this formula, so none was compared."], "caution": "Some of these results are doubtful; see the notes after them.", "structure": {"cell": {"a": 17.281, "b": 3.34, "c": 8.25, "beta": 106.01}, "sites": [["Rb", "2a", 0, 0, 0], ["Co", "2d", 0, 0.5, 0.5], ["Co", "4i", 0.16, 0, 0.4779], ["Co", "4i", 0.2041, 0, 0.8271], ["S", "4i", 0.0773, 0, 0.6371], ["S", "4i", 0.2604, 0, 0.3449], ["S", "4i", 0.3232, 0, 0.018], ["S", "4i", 0.4126, 0, 0.6607]], "relaxed_in": "r²SCAN", "before_relaxation": {"source": "a calculated one from the Alexandria database", "space_group": "C2/m", "cell": {"a": 17.413, "b": 3.377, "c": 8.192, "beta": 106.15}, "sites": [["Rb", "2a", 0, 0, 0], ["Co", "2d", 0, 0.5, 0.5], ["Co", "4i", 0.16, 0, 0.4768], ["Co", "4i", 0.2036, 0, 0.8243], ["S", "4i", 0.0772, 0, 0.6355], ["S", "4i", 0.2605, 0, 0.3465], ["S", "4i", 0.3219, 0, 0.0195], ["S", "4i", 0.4119, 0, 0.6594]]}}, "values": {"formation_energy_eV_per_atom": -0.602, "energy_above_hull_meV_per_atom": 15, "cohesive_energy_eV_per_atom": 4.03, "band_gap_eV": 0.48, "gap_is_direct": false, "least_direct_gap_eV": 0.82, "density_g_per_cm3": 4.62, "volume_Å3_per_atom": 16.34, "magnetic_order": "none", "dimensions_of_bonding": 3, "is_polar": false, "nearest_neighbours_Å": {"Co–S": 2.19, "Rb–S": 3.25}, "neighbours": {"Rb": "10 S (4 at 3.25, 4 at 3.52 and 2 at 3.60 Å) and 2 Rb at 3.34 Å", "Co1": "6 S (4 at 2.24 and 2 at 2.27 Å) [CoS₆ octahedron, angles 84 to 96°]", "Co2 and Co3": "6 S at 2.19 to 2.39 Å and 1 Co at 2.77 Å [CoS₆ octahedron, angles 84 to 99°]", "S1": "4 Co (1 at 2.19, 2 at 2.24 and 1 at 2.32 Å) and 1 Rb at 3.60 Å", "S2": "5 Co (1 at 2.29, 2 at 2.38 and 2 at 2.39 Å)", "S3 and S4": "3 Co at 2.21 to 2.27 Å and 2 Rb at 3.25 to 3.52 Å"}, "lowest_mixture_of_other_formulas": [{"formula": "Co3S4", "space_group": "Fd-3m", "share_of_atoms": 0.806, "formation_energy_eV_per_atom": -0.541, "structure_is_from": "the Materials Project"}, {"formula": "Rb2S3", "space_group": "Cmc2_1", "share_of_atoms": 0.159, "formation_energy_eV_per_atom": -0.955, "structure_is_from": "the Materials Project"}, {"formula": "Rb2Co3S4", "space_group": "Ibam", "share_of_atoms": 0.036, "formation_energy_eV_per_atom": -0.843, "structure_is_from": "the Materials Project"}], "energy_above_that_mixture_meV_per_atom": 15}, "notes_on_the_results": {"notes": ["With a gap as narrow as this crystal's, r²SCAN can put the wrong valley lowest, as it does in Ge.", "Through its 6 S, Co1 shares edges with 6 Co, and corners with 4 Co (Co–S–Co 132°). Through its 6 S, Co2 shares a face with 1 Co, edges with 6 Co, and corners with 4 Co (Co–S–Co 130 to 131°). Through its 6 S, Co3 shares a face with 1 Co, edges with 4 Co, and corners with 6 Co (Co–S–Co 130 to 132°). That count leaves out Rb.", "The relaxed crystal is itself among the listed phases, one from Alexandria.", "No lower state came from starting with parallel or opposed spins.", "The band gap is indirect, from a point near k = (0.81, 0.01, 0.3) to a point near k = (0.06, 0.4, 0.48). The least direct gap lies at a point near k = (0.07, 0.2, 0.38). Here k is in the reciprocal axes of the conventional cell.", "In r²SCAN, a gap as narrow as this crystal's is often half the real one, or less."]}, "run_times": {"relaxation_and_ground_state": ["The learned potential PET-OMat, first guess at the structure, which DFT may not use (14 atoms): 13 s on 4 vCPUs (Intel Xeon).", "r²SCAN single point, 3 runs (14 atoms, 60 k-points): from 19 s (light settings) to 36 s (spin-polarised) on 4 vCPUs (Intel Xeon), summing to 85 s.", "r²SCAN single point, 6 runs (14 atoms): from 8 s (192 k-points) to 75 s (144 k-points, spin-polarised, light settings) on 16 vCPUs, summing to 2.1 min.", "r²SCAN relaxation, 3 runs (14 atoms): from 12 s (96 k-points, 7 steps) to 38 s (192 k-points, spin-polarised, 10 steps) on 16 vCPUs (AMD EPYC), summing to 75 s.", "r²SCAN single point with band energies, 2 runs (14 atoms, 108 k-points): 6 s (bands at 51 k-points) and 8 s (bands at 174 k-points) on 16 vCPUs (AMD EPYC).", "r²SCAN single point with band energies (14 atoms, 108 k-points, bands at 15 k-points): 28 s on 4 vCPUs (Intel Xeon).", "Together these used 65 vCPU-minutes."]}}